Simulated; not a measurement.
{"property": "hyperfine couplings of a paramagnetic defect, as ESR and ENDOR would see them", "host": "Hf₀.₅Zr₀.₅O₂ in hafnia's polar orthorhombic form, with Hf and Zr in alternate (001) planes", "formula": "HfZrO4", "defect": "La on a site of Zr next to a vacancy of O", "symbol": "La_Zr–v_O", "charge": 0, "spin_S": "1/2", "lies_on": "site 1 of O's 4 kinds (1 Hf and 2 Zr at a mean 2.11 Å in the crystal)", "method": "Every coupling is calculated by DFT, and not measured, in the plane-wave PAW program VASP 6.6.1 (a patched build), with the tensors as in Szász, Hornos, Marsman and Gali (Phys. Rev. B 88, 075202). Each is under its method's name: the screened hybrid HSE06; DD-PBE0, an unscreened hybrid with a share of 1/ε∞ = 0.205 of exact exchange (with ε∞ from r²SCAN in our DFT code); the meta-GGA r²SCAN; or the GGA PBEsol. With less exact exchange a trapped carrier tends to spread further. The cell has 144 sites, on r²SCAN's lattice from our DFT code, with the Γ point alone, a cutoff of 400 eV and the PAW files Hf_sv, La_GW, O and Zr_sv_GW. The starting structure and the spin came from an earlier search over sites, shapes and spins, in r²SCAN and HSE06 in our DFT code. HSE06 relaxed it at that spin, aiming at forces under 0.05 eV/Å. Each method was then made self-consistent at that one structure and spin, from HSE06's orbitals. The contact term includes VASP's perturbative term for the core's polarisation at O, which VASP finds with a GGA's potential in every method. It leaves out the frozen core's polarisation at Hf, La and Zr. No quadrupole coupling is given for La and Hf, as the field gradient there depends too much on the PAW file or on spin–orbit coupling. The calculation is scalar-relativistic, with no spin–orbit coupling, and so has no g shift and no orbital term. It has no vibrations either. Nuclear spins, moments and abundances are from EasySpin's table, after Stone (IAEA INDC(NDS)-0658 and 0650).", "lab_check": "For nuclei other than transition-metal guests' own, the method passed its check against 73 measured couplings of 45 centres: HSE06's median error in a coupling's size was 7%, with 65 within 30%. DD-PBE0's was 7%, r²SCAN's 10% and PBEsol's 19%. HSE06's median error in 16 measured quadrupole couplings' sizes was 8%, and 58 of 71 centres had the point group of their source's model. Signs weren't checked, and many of the measured values were read from abstracts or from others' tables. Another 8 measured centres have no finished calculation.", "known_error": "In tests in HSE06 on a few centres, the largest coupling of the atom with the most spin changed by up to 7% in a cell twice as large (5 centres, in SiC, AlN, Si₃N₄ and HfO₂), by up to 3% with a higher cutoff and finer grids (9 centres), and by under 1% when relaxed further (10). In the first two of those tests, weaker couplings changed by up to 11% and 6%. All of those were at the Γ point. For five more centres in smaller cells of InGaZnO₄, In₂O₃ and ZnO, three of them at a mean-value point, the higher cutoff and finer grids changed none by over 4%. In narrower gaps the spin reaches further, and the errors are larger: for Se⁺ in Si, in PBEsol, 512 sites on a mesh changed the nearest Si's coupling by about 20%, and a weaker one by over a factor of two. Each PAW file was tested on a few small radicals or free ions, against all-electron X2C in PySCF in the same functional, with the coupling's operator by our own code. Each isotope below has VASP's error in a for the worst test with s-like spin, and for the worst with pure p or d spin, whose a comes from polarisation alone, where there was such a test. Those errors are percentages of the all-electron HSE06 value, and a positive one lies on the side away from zero. With p or d spin, much of r²SCAN's and PBEsol's difference from HSE06 in a is this error in the core's treatment, so b and the atoms' spins compare the functionals more fairly. The field gradients weren't tested in that way. Quadrupole couplings of B, Zn, Ga, Ge and In may be somewhat off. Searching 61 defects again, with three times the random moves, found a lower state at 7 of their 183 stable charges (4%).", "definitions": "Couplings are for H = S·A·I, with the state's whole spin S, and include the sign of the isotope's magnetic moment. The isotropic part a is the contact term. The axial part b is half of the dipolar principal value of largest size, so an axial tensor has a + 2b along its axis and a − b across it. At g = 2, 28.0 MHz splits a line by 1 mT. Vzz is the electric field gradient's principal value of largest size, and η is |Vxx − Vyy|/|Vzz|. In the methods other than HSE06, b and Vzz are from the principal values whose axes lie nearest to HSE06's. An atom's spin is the net spin, in electrons, of all the space that is nearer to it than to any other atom, so a vacancy's is shared among its neighbours. The parts by angular momentum are those within its PAW sphere, which misses much of a diffuse orbital and can take in some of a neighbour's. Places are in Å from the defect's middle. They and the axes are in the Cartesian frame of the primitive cell below. A small v is a vacancy.", "notes": ["A small a of Zr is rough, and wasn't used in finding the point group. The couplings were calculated with VASP's fine grid doubled. "], "structure_in_HSE06": {"in_words": "One La lies on a 7-fold site of Zr, with 7 O at 2.30 to 2.81 Å. A 3-fold site of O is empty, 1.83 Å from the La.", "atoms_as_element_x_y_z_spin": ["La -0.34 0.76 0.37 0.20", "Hf -0.18 -1.83 -2.28 0.25", "Zr 2.23 -1.82 0.38 0.19", "O 0.99 2.06 1.72 0.00", "O -2.35 -0.15 -0.45 0.01", "O -1.14 -0.14 2.40 0.00", "O 1.20 2.06 -0.99 0.00", "O 1.10 -3.02 -0.94 0.08", "O -1.62 2.37 -0.97 0.00", "O -1.77 2.32 1.70 0.01", "O 2.86 -0.06 -0.39 0.03", "O 1.45 -0.64 2.01 0.03", "O -1.51 -2.76 -0.93 0.04", "O 1.55 -0.74 -2.89 0.03", "O -1.03 -0.07 -2.84 0.01"]}, "spin_on_all_atoms_by_element": {"HSE06": {"Hf": 0.28, "La": 0.2, "O": 0.32, "Zr": 0.2}, "DD-PBE0": {"Hf": 0.27, "La": 0.2, "O": 0.32, "Zr": 0.2}, "r²SCAN": {"Hf": 0.28, "La": 0.2, "O": 0.32, "Zr": 0.2}, "PBEsol": {"Hf": 0.28, "La": 0.19, "O": 0.33, "Zr": 0.21}}, "isotopes": {"¹³⁹La": {"I": "7/2", "γ/2π_MHz/T": 6.061, "Q_barn": 0.2, "natural_abundance_percent": 99.91, "tests_on_radicals": {"with pure d spin": "none", "with s-like spin": {"all_electron_a_in_HSE06_MHz": 2920, "VASP's_error_percent": {"HSE06": -8, "r²SCAN": -11, "PBEsol": -17}}, "VASP's_error_in_b_in_HSE06_percent": -2}}, "¹⁷⁷Hf": {"I": "7/2", "γ/2π_MHz/T": 1.728, "Q_barn": 3.37, "natural_abundance_percent": 18.6, "tests_on_radicals": {"with pure d spin": "none", "with s-like spin": {"all_electron_a_in_HSE06_MHz": 511, "VASP's_error_percent": {"HSE06": 10, "r²SCAN": 10, "PBEsol": 12}}, "VASP's_error_in_b_in_HSE06_percent": -7}}, "⁹¹Zr": {"I": "5/2", "γ/2π_MHz/T": -3.975, "Q_barn": -0.176, "natural_abundance_percent": 11.22, "tests_on_radicals": {"with pure d spin": {"all_electron_a_in_HSE06_MHz": 241, "VASP's_error_percent": {"HSE06": 16, "r²SCAN": 58}}, "with s-like spin": {"all_electron_a_in_HSE06_MHz": -255, "VASP's_error_percent": {"HSE06": -12, "r²SCAN": -9, "PBEsol": -10}}, "VASP's_error_in_b_in_HSE06_percent": 0}}, "¹⁷O": {"I": "5/2", "γ/2π_MHz/T": -5.774, "Q_barn": -0.0256, "natural_abundance_percent": 0.038, "tests_on_radicals": {"with s-like spin": {"all_electron_a_in_HSE06_MHz": -275, "VASP's_error_percent": {"HSE06": 3, "r²SCAN": 15, "PBEsol": 6}}, "with pure p spin": {"all_electron_a_in_HSE06_MHz": -58.8, "VASP's_error_percent": {"HSE06": 5, "r²SCAN": 69, "PBEsol": 19}}, "VASP's_error_in_b_in_HSE06_percent": 2}}}, "about_the_shells": "No symmetry was imposed on the runs. The approximate point group has those of the crystal's operations that keep the nearby atoms within 0.07 Å (0.2 Å in a flexible network, if its bonds match), and the main spins and their couplings within 15%, in HSE06 or on a mesh if one was run. Spins and tensors are averaged over it, since the supercell and its k-point often have less symmetry than the defect. Where they split like nuclei by more than that, the group found is too low. A shell is the nuclei of one element that lie about as far from the defect's middle and whose principal values match within about 5% of the largest, by symmetry or by chance. Its values are their mean, and its place, neighbours and axis are those of one of them. Only the defect's own atoms, those with the most spin and the most strongly coupled are given, and none that lies nearly as close to the defect's image in the next cell. The values are for one frozen structure, whose spin can be gathered on fewer atoms than ESR finds. A real centre that hops or tunnels between like distortions shows their average, and one on another of the host's sites may differ.", "approximate_point_group": "C1", "shells": [{"nucleus": "¹³⁹La", "count": 1, "role": "the defect's own", "place_Å": "-0.34 0.76 0.37", "from_the_nearest_atom_with_the_most_spin_Å": 3.71, "neighbours": "7 O at 2.30 to 2.81 Å", "spin_on_each_atom": {"HSE06": 0.199, "DD-PBE0": 0.199, "r²SCAN": 0.2, "PBEsol": 0.192}, "spin_in_its_sphere_in_HSE06": {"s": 0.007, "p": 0.018, "d": 0.042, "f": 0.009}, "isotropic_a_MHz": {"HSE06": 377, "DD-PBE0": 373, "r²SCAN": 389, "PBEsol": 354}, "axial_b_MHz": {"HSE06": 42.9, "DD-PBE0": 43.2, "r²SCAN": 42.6, "PBEsol": 41.6}, "principal_values_in_HSE06_MHz": [463, 336, 333], "axis_of_b_in_HSE06": "-0.32 0.83 0.46"}, {"nucleus": "¹⁷⁷Hf", "count": 1, "role": "the one with the most spin in HSE06", "place_Å": "-0.18 -1.83 -2.28", "neighbours": "6 O at 2.04 to 2.20 Å", "spin_on_each_atom": {"HSE06": 0.252, "DD-PBE0": 0.25, "r²SCAN": 0.254, "PBEsol": 0.239}, "spin_in_its_sphere_in_HSE06": {"s": 0.005, "p": 0.007, "d": 0.111}, "isotropic_a_MHz": {"HSE06": 149, "DD-PBE0": 149, "r²SCAN": 154, "PBEsol": 151}, "axial_b_MHz": {"HSE06": 11.5, "DD-PBE0": 11.6, "r²SCAN": 10.8, "PBEsol": 11.4}, "principal_values_in_HSE06_MHz": [172, 138, 136], "axis_of_b_in_HSE06": "0.11 0.67 0.74"}, {"nucleus": "⁹¹Zr", "count": 1, "place_Å": "2.23 -1.82 0.38", "from_the_nearest_atom_with_the_most_spin_Å": 3.58, "neighbours": "6 O at 2.02 to 2.24 Å", "spin_on_each_atom": {"HSE06": 0.192, "DD-PBE0": 0.192, "r²SCAN": 0.19, "PBEsol": 0.189}, "spin_in_its_sphere_in_HSE06": {"s": 0.015, "p": 0.006, "d": 0.071, "f": 0.001}, "isotropic_a_MHz": {"HSE06": -38.6, "DD-PBE0": -39.2, "r²SCAN": -37.8, "PBEsol": -40.1}, "axial_b_MHz": {"HSE06": -11.4, "DD-PBE0": -11.5, "r²SCAN": -11.1, "PBEsol": -11.5}, "principal_values_in_HSE06_MHz": [-61.4, -29.2, -25.3], "axis_of_b_in_HSE06": "0.79 -0.51 0.33", "quadrupole_coupling_eQVzz/h_MHz": {"HSE06": -31.8, "DD-PBE0": -31.6, "r²SCAN": -32.0, "PBEsol": -30.6}, "η_in_HSE06": 0.56}, {"nucleus": "¹⁷O", "count": 1, "place_Å": "1.10 -3.02 -0.94", "from_the_nearest_atom_with_the_most_spin_Å": 2.2, "neighbours": "2 Zr at 2.11 to 2.34 Å and 2 Hf at 2.16 to 2.20 Å", "spin_on_each_atom": {"HSE06": 0.082, "DD-PBE0": 0.082, "r²SCAN": 0.081, "PBEsol": 0.077}, "spin_in_its_sphere_in_HSE06": {"s": 0.002, "p": 0.02}, "isotropic_a_MHz": {"HSE06": -14.6, "DD-PBE0": -14.2, "r²SCAN": -17.8, "PBEsol": -11.4}, "core's_part_of_a_in_HSE06_MHz": 3.4, "axial_b_MHz": {"HSE06": -5.27, "DD-PBE0": -5.28, "r²SCAN": -5.6, "PBEsol": -4.88}, "principal_values_in_HSE06_MHz": [-25.1, -9.43, -9.2], "axis_of_b_in_HSE06": "-0.56 0.77 0.30", "quadrupole_coupling_eQVzz/h_MHz": {"HSE06": -0.82, "DD-PBE0": -0.83, "r²SCAN": -0.89, "PBEsol": -0.83}, "η_in_HSE06": 0.88}, {"nucleus": "¹⁷⁷Hf", "count": 1, "place_Å": "2.49 -4.12 -2.18", "from_the_nearest_atom_with_the_most_spin_Å": 3.51, "neighbours": "7 O at 2.03 to 2.26 Å", "spin_on_each_atom": {"HSE06": 0.006, "DD-PBE0": 0.006, "r²SCAN": 0.007, "PBEsol": 0.008}, "spin_in_its_sphere_in_HSE06": {"s": 0.001, "d": 0.004}, "isotropic_a_MHz": {"HSE06": 21.8, "DD-PBE0": 22.2, "r²SCAN": 21.8, "PBEsol": 24.5}, "axial_b_MHz": {"HSE06": 0.69, "DD-PBE0": 0.7, "r²SCAN": 0.69, "PBEsol": 0.72}, "principal_values_in_HSE06_MHz": [23.2, 21.5, 20.8], "axis_of_b_in_HSE06": "0.81 -0.46 -0.36"}, {"nucleus": "¹⁷O", "count": 1, "place_Å": "3.52 -2.77 1.66", "from_the_nearest_atom_with_the_most_spin_Å": 5.48, "neighbours": "2 Zr at 2.05 to 2.28 Å and 2 Hf at 2.13 to 2.25 Å", "spin_on_each_atom": {"HSE06": 0.011, "DD-PBE0": 0.011, "r²SCAN": 0.011, "PBEsol": 0.012}, "spin_in_its_sphere_in_HSE06": {"s": 0.001, "p": 0.007}, "isotropic_a_MHz": {"HSE06": -9.37, "DD-PBE0": -9.33, "r²SCAN": -9.88, "PBEsol": -9.03}, "core's_part_of_a_in_HSE06_MHz": 1.08, "axial_b_MHz": {"HSE06": -1.66, "DD-PBE0": -1.69, "r²SCAN": -1.81, "PBEsol": -1.73}, "principal_values_in_HSE06_MHz": [-12.7, -7.73, -7.69], "axis_of_b_in_HSE06": "0.37 -0.47 0.80", "quadrupole_coupling_eQVzz/h_MHz": {"HSE06": -1.09, "DD-PBE0": -1.08, "r²SCAN": -1.1, "PBEsol": -1.04}, "η_in_HSE06": 0.15}, {"nucleus": "¹⁷O", "count": 1, "place_Å": "-1.75 -2.74 -3.46", "from_the_nearest_atom_with_the_most_spin_Å": 2.17, "neighbours": "2 Zr at 2.13 to 2.27 Å and 2 Hf at 2.14 to 2.17 Å", "spin_on_each_atom": {"HSE06": 0.008, "DD-PBE0": 0.008, "r²SCAN": 0.009, "PBEsol": 0.009}, "spin_in_its_sphere_in_HSE06": {"s": 0.001, "p": 0.004}, "isotropic_a_MHz": {"HSE06": -9.64, "DD-PBE0": -9.71, "r²SCAN": -10.5, "PBEsol": -10.4}, "core's_part_of_a_in_HSE06_MHz": 0.57, "axial_b_MHz": {"HSE06": -1.06, "DD-PBE0": -1.07, "r²SCAN": -1.15, "PBEsol": -1.07}, "principal_values_in_HSE06_MHz": [-11.8, -8.64, -8.54], "axis_of_b_in_HSE06": "0.92 0.33 0.23", "quadrupole_coupling_eQVzz/h_MHz": {"HSE06": -1.49, "DD-PBE0": -1.49, "r²SCAN": -1.52, "PBEsol": -1.45}, "η_in_HSE06": 0.2}, {"nucleus": "¹⁷O", "count": 1, "place_Å": "1.55 -0.74 -2.89", "from_the_nearest_atom_with_the_most_spin_Å": 2.13, "neighbours": "2 Hf at 2.05 to 2.13 Å and 1 Zr at 2.17 Å", "spin_on_each_atom": {"HSE06": 0.034, "DD-PBE0": 0.034, "r²SCAN": 0.033, "PBEsol": 0.033}, "spin_in_its_sphere_in_HSE06": {"s": 0.001, "p": 0.005}, "isotropic_a_MHz": {"HSE06": -7.42, "DD-PBE0": -7.41, "r²SCAN": -8.69, "PBEsol": -6.8}, "core's_part_of_a_in_HSE06_MHz": 0.87, "axial_b_MHz": {"HSE06": -1.68, "DD-PBE0": -1.69, "r²SCAN": -1.95, "PBEsol": -1.49}, "principal_values_in_HSE06_MHz": [-10.8, -5.82, -5.66], "axis_of_b_in_HSE06": "-0.23 0.35 0.91", "quadrupole_coupling_eQVzz/h_MHz": {"HSE06": 2.34, "DD-PBE0": 2.29, "r²SCAN": 2.19, "PBEsol": 2.05}, "η_in_HSE06": 0.56}], "agreement_between_methods": {"about": "Each is against HSE06. The overlap is 1 − Σ|s − s′|/Σ(|s| + |s′|) over all atoms, and is 1 where their spins are the same. The counts and the mean are over the shells above that have a principal value of 5 MHz or more in HSE06, and the mean is of the changes' sizes, in the principal value whose axis lies nearest to that of HSE06's largest. DD-PBE0 has nearly HSE06's share of exact exchange in this host, so their agreement is little test.", "DD-PBE0": {"overlap_of_the_atoms'_spins": 1.0, "shells_with_the_same_sign_of_a": "8 of 8", "same_strongest_shell": true, "mean_change_in_the_largest_principal_value_percent": 1}, "r²SCAN": {"overlap_of_the_atoms'_spins": 0.99, "shells_with_the_same_sign_of_a": "8 of 8", "same_strongest_shell": true, "mean_change_in_the_largest_principal_value_percent": 7}, "PBEsol": {"overlap_of_the_atoms'_spins": 0.96, "shells_with_the_same_sign_of_a": "8 of 8", "same_strongest_shell": true, "mean_change_in_the_largest_principal_value_percent": 7}}, "host_crystal": {"space_group": "Pc", "primitive_cell_Å": ["0.0000 5.0511 0.0000", "-0.0077 0.0000 5.0781", "5.2654 0.0000 -0.0080"], "supercell_matrix": [[-2, 1, -1], [1, -2, -1], [-1, -2, 1]], "nearest_image_Å": 12.5}, "run_times": ["a rough start in PBEsol or PBEsol+U, an HSE06 relaxation, and the couplings in HSE06 and then in the three other methods, in VASP (143 atoms): 13,010 s on 16 vCPUs (Intel Xeon)."]}